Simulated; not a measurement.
{"formula": "Sr2RhPaO6", "space_group": "Fm-3m", "property": "spin–orbit splittings at the band edges", "method": {"name": "r²SCAN with spin–orbit coupling", "program": "dft", "known_error": "In our tests on 11 semiconductors with no atom heavier than tellurium, r²SCAN's split-off energies were typically 5% under the measured ones (in Carrier and Wei, arXiv:cond-mat/0403409), while its gaps are usually too narrow, and its spin splittings have had only one test against measurement (Sakano et al., arXiv:1205.3005)."}, "notes": ["The bands, and so the gap, were made self-consistent with spin–orbit coupling, with no atom moved.", "The crystal has an inversion, which with time reversal keeps every level twofold, so no band's spins are split.", "The remaining notes are on the crystal's structure and ground state.", "Few compounds of Pa have been made, so a missing competing phase is likelier than usual.", "Where empty 5f levels set the gap, that in r²SCAN can be far narrower than a hybrid functional's, and we haven't tested it against measurement."], "values": {"r²SCAN_gap_without_the_coupling_eV": 2.21, "r²SCAN_gap_with_the_coupling_eV": 2.13, "valence_top_at": "X", "conduction_bottom_at": "Γ", "valence_spin_splitting_meV": 0, "valence_spin_splitting_coefficient_α_eV_Å": 0, "conduction_spin_splitting_meV": 0, "conduction_spin_splitting_coefficient_α_eV_Å": 0}, "structure": {"cell": {"a": 8.293}, "sites": [["Sr", "8c", 0.25, 0.25, 0.25], ["Rh", "4a", 0, 0, 0], ["Pa", "4b", 0.5, 0.5, 0.5], ["O", "24e", 0.2424, 0, 0]], "relaxed_in": "r²SCAN", "starting_structure": "a calculated one from the Alexandria database"}, "ground_state": {"method": "r²SCAN", "program": "dft", "energy_above_hull_meV_per_atom": 37, "magnetic_order": "none"}, "notes_on_the_results": {"notes": ["Without the coupling, neither edge is a threefold level that lies clear of the other bands, so no split-off energy is given."]}, "run_times": {"this_property": ["r²SCAN+SOC single point with band energies (10 atoms, 4×4×4 k-mesh, with a search for the band edges over many further k-points): 7 s on 16 vCPUs (Intel Xeon)."]}}